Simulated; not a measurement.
{"material": "amorphous Si₆₈H₁₄O₁₀N₈ at 2.371 g/cm³", "family": "covalent amorphous films", "design": {"base": "Si", "second": "H", "second_percent": 14, "third": "N", "third_percent": 8, "fourth": "O", "fourth_percent": 10, "packing": 100}, "nominal_atomic_percent": {"H": 14.0, "N": 8.0, "O": 10.0, "Si": 68.0}, "method": "One cell of this glass, which learned potentials quenched from the melt and DFT then relaxed. One cell's values scatter about the glass's. Springs hindered gas molecules from forming while it was hot, and O from bonding to C or H. The density is an input. So fast a quench leaves far more dangling bonds than a real film has, and the composition may really crystallise or unmix. VASP then calculated the cells in r²SCAN+rVV10 at one k-point, without spin. A cell counts as relaxed if no force is over 0.15 eV/Å. A learned potential proposes how the ions follow a strain or a field, and directions in which it slides are pinned. That can leave one cell's modulus a fifth too high. The moduli are Voigt's averages, an upper bound. Neighbours are counted within 0.4 Å of the sum of their covalent radii but not across four-membered rings, and their means are over the atoms other than hydrogen. The mean bond length averages each kind of bond's median, and leaves out bonds to hydrogen. The formation energy is from the elements' crystals and molecules, whose runs had their own cutoff and k-meshes, with no correction. The electrons' responses are plain r²SCAN's. The spectrum is of independent electrons on a finer mesh, with the empty bands raised by HSE06's shift. The index is at 633 nm, from ε∞ in a finite field, with that spectrum's dispersion. A defect's absorption can pull a cell's index below √ε∞.", "check_against_measurements": {"summary": "Against measurements on deposited films, at their measured densities, this method's mean error, and its root-mean-square error in a change, were: Young's modulus 15% high and 31% (9 cases, and 4 with no value); index 31% high and 76% (10 cases, and 7 with no value); dielectric constant κ 4% low and 23% (13 cases, and 1 with no value). Over amorphous materials of all sorts, they were 1% high and 2% for 50 bond lengths, and 1% high and 13% for 53 coordination numbers. The index did no better than predicting no change. No formation energy or thermal conductivity was compared.", "properties": {"Young's modulus": {"bar": "missed, with an error in a change of 31%, against a bar of 22% and 143% for predicting no change", "least_change_taken_as_resolved": "37%"}, "dielectric constant κ": {"bar": "missed, with an error in a change of 23%, against a bar of 15% and 40% for predicting no change", "least_change_taken_as_resolved": "27%"}, "mean bond length": {"bar": "missed, with an error in a change of 2.7% among films, against a bar of 2% and 22% for predicting no change", "least_change_taken_as_resolved": "4%"}, "mean coordination number": {"bar": "missed, with an error in a change of 13% (15% among films), against a bar of 10% and 69% for predicting no change", "least_change_taken_as_resolved": "17%"}}, "failed": {"refractive index": "an error in a change of 76%, against a bar of 3.5% and 18% for predicting no change"}}, "atoms_in_the_cell": {"H": 15, "N": 9, "O": 11, "Si": 75}, "density_g_per_cm3": 2.371, "youngs_modulus_gpa": 100.282, "mean_coordination": 3.695, "mean_bond_length_angstrom": 2.149, "formation_energy_ev_per_atom": -0.351, "pressure_gpa": 3.39, "bulk_modulus_gpa": 72.91, "shear_modulus_gpa": 39.457, "hse06_gap_between_levels_at_gamma_ev": 0.942, "failures": ["It gave no response to a field. Its ε∞ was very uneven or far too large, as a level in the gap can make it, and is left out."], "structure_from_the_learned_potential": {"cubic_cell_side_angstrom": 11.929, "positions_angstrom": {"H": [[4.379, 7.149, 10.408], [5.399, 10.659, 7.378], [5.67, 3.738, 1.98], [2.5, 8.481, 4.361], [2.297, 8.882, 2.571], [7.831, 6.359, 4.801], [3.688, 6.797, 8.196], [6.816, 6.883, 9.949], [5.911, 4.264, 6.086], [3.803, 4.212, 6.742], [7.809, 4.571, 3.873], [5.24, 8.852, 2.823], [0.195, 1.296, 1.13], [9.768, 6.304, 2.969], [8.325, 7.212, 8.305]], "N": [[9.051, 2.629, 4.914], [10.909, 6.779, 8.122], [9.538, 5.14, 6.364], [10.978, 3.984, 8.635], [0.5, 4.818, 6.795], [10.234, 6.202, 3.865], [1.949, 4.053, 4.51], [2.682, 6.368, 5.87], [9.503, 7.902, 6.072]], "O": [[4.73, 5.14, 4.52], [6.696, 8.672, 6.801], [5.695, 7.681, 0.37], [5.765, 7.512, 4.57], [4.123, 8.628, 6.279], [6.766, 5.266, 11.894], [6.182, 6.076, 2.405], [5.277, 6.347, 6.804], [2.721, 7.656, 0.465], [3.74, 6.886, 2.847], [4.204, 5.53, 0.728]], "Si": [[6.158, 2.445, 2.491], [0.993, 10.915, 3.9], [9.586, 7.826, 7.802], [4.133, 5.444, 6.032], [0.872, 5.577, 1.849], [5.512, 7.815, 6.146], [9.027, 8.292, 0.146], [1.322, 5.382, 5.424], [2.627, 8.098, 5.779], [2.578, 11.804, 2.329], [6.113, 10.821, 1.165], [6.654, 3.413, 7.004], [2.75, 2.645, 11.749], [6.447, 3.758, 9.272], [11.584, 2.12, 2.458], [9.638, 6.277, 11.055], [2.276, 9.358, 9.228], [9.804, 1.108, 5.337], [1.389, 3.607, 2.913], [8.604, 2.072, 0.048], [3.221, 7.222, 9.51], [11.004, 0.238, 3.591], [4.841, 1.722, 4.25], [7.873, 11.765, 5.958], [5.117, 6.403, 3.575], [2.696, 2.514, 4.766], [6.917, 10.15, 7.518], [2.381, 9.142, 1.115], [0.175, 9.107, 10.136], [4.573, 0.742, 9.388], [2.229, 2.31, 8.549], [2.641, 11.251, 5.865], [11.872, 0.197, 11.839], [4.135, 11.449, 4.033], [0.316, 9.879, 0.374], [6.103, 1.342, 6.163], [1.056, 4.269, 11.64], [4.15, 2.987, 9.837], [1.493, 5.707, 9.939], [1.72, 1.355, 6.486], [3.019, 2.133, 2.147], [1.601, 1.041, 10.456], [10.882, 4.872, 0.497], [9.215, 6.413, 5.239], [1.46, 9.645, 7.054], [4.487, 0.073, 7.213], [10.872, 5.239, 7.412], [7.422, 5.594, 10.387], [10.324, 9.78, 8.823], [9.585, 0.04, 0.099], [11.353, 1.02, 7.044], [10.011, 2.585, 8.224], [6.868, 10.092, 9.881], [11.194, 10.616, 6.88], [3.82, 10.813, 0.614], [6.764, 8.885, 0.011], [8.849, 3.54, 6.395], [8.16, 2.185, 9.72], [11.7, 8.881, 3.718], [9.436, 11.102, 2.273], [3.005, 6.401, 1.452], [11.471, 6.918, 9.762], [8.254, 3.221, 3.469], [5.728, 6.127, 0.833], [3.113, 11.222, 10.388], [9.751, 3.261, 1.677], [9.041, 10.2, 10.64], [0.013, 6.57, 3.83], [6.582, 1.086, 0.616], [10.521, 9.14, 1.734], [6.641, 0.45, 10.224], [0.824, 4.103, 8.388], [5.878, 10.082, 3.317], [9.955, 9.347, 5.219], [8.07, 10.386, 4.071]]}}, "structure_relaxed_by_dft": {"cubic_cell_side_angstrom": 11.929, "positions_angstrom": {"H": [[4.414, 7.178, 10.458], [5.387, 10.607, 7.39], [5.658, 3.721, 1.959], [2.599, 8.498, 4.403], [2.308, 8.896, 2.582], [7.783, 6.376, 4.802], [3.75, 6.758, 8.256], [6.899, 6.915, 9.942], [5.981, 4.242, 5.984], [3.805, 4.195, 6.811], [7.775, 4.565, 3.823], [5.189, 8.824, 2.837], [0.158, 1.269, 1.137], [9.783, 6.168, 2.963], [8.345, 7.275, 8.325]], "N": [[9.063, 2.639, 4.877], [10.922, 6.807, 8.109], [9.514, 5.161, 6.358], [10.962, 4.015, 8.633], [0.487, 4.824, 6.789], [10.217, 6.233, 3.881], [1.956, 4.112, 4.491], [2.702, 6.383, 5.926], [9.518, 7.926, 6.061]], "O": [[4.702, 5.102, 4.566], [6.731, 8.668, 6.765], [5.688, 7.69, 0.409], [5.661, 7.491, 4.576], [4.153, 8.621, 6.382], [6.775, 5.294, 11.911], [6.107, 6.047, 2.423], [5.323, 6.323, 6.828], [2.689, 7.642, 0.469], [3.637, 6.772, 2.847], [4.179, 5.521, 0.677]], "Si": [[6.151, 2.424, 2.469], [0.988, 10.88, 3.924], [9.607, 7.865, 7.793], [4.137, 5.431, 6.092], [0.782, 5.601, 1.896], [5.521, 7.796, 6.168], [9.046, 8.276, 0.121], [1.325, 5.424, 5.442], [2.664, 8.118, 5.83], [2.567, 11.777, 2.356], [6.111, 10.81, 1.2], [6.674, 3.449, 6.995], [2.829, 2.75, 11.829], [6.46, 3.787, 9.252], [11.496, 2.096, 2.519], [9.679, 6.245, 11.058], [2.31, 9.354, 9.239], [9.81, 1.108, 5.304], [1.214, 3.618, 2.979], [8.614, 2.076, 11.923], [3.254, 7.211, 9.554], [10.972, 0.155, 3.568], [4.942, 1.739, 4.327], [7.918, 11.746, 5.988], [5.03, 6.357, 3.591], [2.784, 2.588, 4.693], [6.945, 10.121, 7.534], [2.388, 9.132, 1.12], [0.196, 9.101, 10.137], [4.539, 0.747, 9.401], [2.202, 2.322, 8.522], [2.684, 11.258, 5.856], [11.883, 0.221, 11.821], [4.161, 11.49, 4.04], [0.322, 9.901, 0.376], [6.168, 1.332, 6.237], [0.925, 3.955, 11.319], [4.146, 3.007, 9.818], [1.511, 5.706, 9.953], [1.795, 1.391, 6.408], [2.795, 2.129, 2.198], [1.618, 1.179, 10.507], [10.984, 4.89, 0.513], [9.182, 6.437, 5.233], [1.489, 9.68, 7.069], [4.512, 0.052, 7.226], [10.865, 5.262, 7.395], [7.446, 5.603, 10.406], [10.377, 9.837, 8.805], [9.594, 0.036, 0.074], [11.415, 1.07, 6.954], [10.049, 2.59, 8.189], [6.86, 10.078, 9.896], [11.241, 10.658, 6.85], [3.814, 10.824, 0.614], [6.767, 8.875, 0.028], [8.862, 3.545, 6.371], [8.156, 2.162, 9.663], [11.699, 8.902, 3.692], [9.374, 11.089, 2.236], [2.94, 6.337, 1.409], [11.496, 6.907, 9.753], [8.256, 3.22, 3.42], [5.7, 6.12, 0.842], [3.057, 11.251, 10.412], [9.746, 3.276, 1.614], [9.051, 10.196, 10.606], [0.005, 6.609, 3.873], [6.616, 1.052, 0.605], [10.507, 9.14, 1.721], [6.605, 0.451, 10.211], [0.824, 4.132, 8.4], [5.841, 10.049, 3.339], [9.973, 9.372, 5.203], [8.042, 10.4, 4.073]]}}, "run_times": ["melt and quenches on learned NEPs in LAMMPS, and an anneal on PET-MAD-S 1.6, 6 runs (109 to 110 atoms): 3,912 to 6,514 s each on 4 vCPUs (AMD EPYC).", "r²SCAN+rVV10 relaxation in VASP, 6 runs (109 to 110 atoms): 619 to 1,476 s each on 16 vCPUs (AMD EPYC, Intel Xeon).", "r²SCAN response to a field in VASP, 4 runs (109 to 110 atoms): 1,954 to 3,350 s each on 16 vCPUs (AMD EPYC).", "r²SCAN+rVV10 force constants in VASP, 4 runs (109 to 110 atoms): 647 to 1,004 s each on 16 vCPUs (AMD EPYC, Intel Xeon).", "r²SCAN+rVV10 elastic constants in VASP, 6 runs (109 to 110 atoms): 742 to 1,553 s each on 16 vCPUs (AMD EPYC, Intel Xeon).", "HSE06 levels in VASP, 4 runs (109 to 110 atoms): 91 to 141 s each on 16 vCPUs (AMD EPYC, Intel Xeon).", "r²SCAN optical spectrum in VASP, 4 runs (109 to 110 atoms): 656 to 737 s each on 16 vCPUs (AMD EPYC)."]}